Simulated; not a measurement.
{"formula": "NbRhIr4", "space_group": "Cmmm", "property": "electric field gradients and quadrupole couplings", "method": {"name": "r²SCAN", "program": "dft", "known_error": "These runs use's own PAW data, which differ from the ground state's."}, "notes": ["The gradients are for atoms at rest. Vzz is the tensor's principal value of largest size. A coupling is the size of eQVzz/h, for the isotope's tabulated quadrupole moment Q (Stone, IAEA, INDC(NDS)-0833, 2021). A site's number counts its element's sites in the structure's order.", "Spin–orbit coupling is left out, which can move the gradients at and beside Ir. In our tests it moved some heavy elements' by next to nothing, and Bi's in Bi₂Se₃ by over half."], "caution": "Some of these results are doubtful; see the notes after them.", "values": {"sites": {"Nb": {"Vzz_1e21_V_per_m2": 3.9, "asymmetry": 0.46, "isotope": "93Nb", "quadrupole_coupling_size_MHz": 30.2, "highest_NQR_line_MHz": 4.94}, "Rh": {"Vzz_1e21_V_per_m2": -1.81, "asymmetry": 0.62}, "Ir1": {"Vzz_1e21_V_per_m2": 3.22, "asymmetry": 0.43, "Vzz_axis": "along b", "isotope": "191Ir", "quadrupole_coupling_size_MHz": 63.6, "highest_NQR_line_MHz": 32.8}, "Ir2": {"Vzz_1e21_V_per_m2": 2.38, "asymmetry": 0.1, "Vzz_axis": "along b", "isotope": "191Ir", "quadrupole_coupling_size_MHz": 46.9, "highest_NQR_line_MHz": 23.5}}}, "structure": {"cell": {"a": 3.87, "b": 11.649, "c": 3.881}, "sites": [["Nb", "2a", 0, 0, 0], ["Rh", "2c", 0.5, 0, 0.5], ["Ir", "4i", 0, 0.3377, 0], ["Ir", "4j", 0, 0.17, 0.5]], "relaxed_in": "r²SCAN", "starting_structure": "a calculated one from the Alexandria database"}, "ground_state": {"method": "r²SCAN", "program": "dft", "energy_above_hull_meV_per_atom": 64, "magnetic_order": "none"}, "notes_on_the_results": {"notes": ["At Ir2, a coarser mesh of k-points changes the gradient by 6%.", "By Löwdin's projections in the DFT code, Ir1's d orbitals hold 7.89 electrons, and dxy + dx²−y² − (dxz + dyz)/2 − dz² is −0.03, with z along the axis of Vzz; Ir2's d orbitals hold 7.88 electrons, and dxy + dx²−y² − (dxz + dyz)/2 − dz² is −0.02, with z along the axis of Vzz. These counts move charge from anions to cations, so they compare only between sites with like neighbours, and to about 0.03 electron. A positive imbalance makes Vzz more positive, but uneven p orbitals, which aren't counted, often outweigh it.", "The gradient at Ir1 and Ir2 is less sure than the known error says.", "At Nb and Rh, a coarser mesh of k-points may change the gradient by up to a quarter, or by 0.04 × 10²¹ V/m² where it is small."]}, "run_times": {"this_property": ["r²SCAN single point with electric field gradients (6 atoms, 4,500 k-points): 2.3 min on 4 vCPUs (Intel Xeon).", "r²SCAN single point with electric field gradients on a coarser k-mesh as a check (6 atoms, 2,112 k-points): 48 s on 4 vCPUs (Intel Xeon).", "r²SCAN single point (6 atoms, 972 k-points): 33 s on 4 vCPUs (Intel Xeon).", "Together these used 14 vCPU-minutes."]}}